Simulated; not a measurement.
{"formula": "LiTlHgF6", "space_group": "P-31c", "property": "Bader charges", "method": {"name": "r²SCAN, with Bader's analysis of the density", "program": "our DFT code", "known_error": "In our tests on over 100 crystals, our DFT code's and VASP's mean charges of an element differed by 0.01 e in the median, and by about 0.3 e at most, in perchlorates, where our DFT code's match a calculation with all the electrons."}, "notes": ["A Bader charge is not an oxidation state: in a salt it's usually smaller, and in an alloy it also counts how the atoms share the space.", "Our own script averages the atoms' charges, and gives any maximum of the density on a bond between two like atoms of a non-metal or metalloid to those atoms.", "The values leave out spin–orbit coupling.", "The remaining notes are on the crystal's structure and ground state.", "The gap of a halide in r²SCAN is typically 25 to 35% too narrow, by our tests.", "With spin–orbit coupling a gap in r²SCAN is usually too narrow, so it needn't be nearer the real one than the gap without."], "structure": {"cell": {"a": 5.463, "c": 9.67}, "sites": [["Li", "2c", "1/3", "2/3", 0.25], ["Tl", "2d", "2/3", "1/3", 0.25], ["Hg", "2b", 0, 0, 0], ["F", "12i", 0.0204, 0.3601, 0.1345]], "relaxed_in": "r²SCAN", "starting_structure": "a calculated one from the Alexandria database"}, "values": {"mean_charges_e": {"Li": 0.92, "Tl": 1.94, "Hg": 1.39, "F": -0.71}, "mean_basin_volumes_Å3": {"Li": 2.9, "Tl": 15.3, "Hg": 18.4, "F": 14.7}}, "ground_state": {"method": "r²SCAN", "program": "our DFT code", "energy_above_hull_meV_per_atom": 48, "magnetic_order": "none"}, "run_times": {"this_property": ["Our DFT code, r²SCAN single point with Bader charges (18 atoms, 196 k-points): 21 s on 4 vCPUs (Intel Xeon)."]}}